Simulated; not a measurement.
{"formula": "Cs6Br3Cl2", "space_group": "C2/m", "property": "effective masses", "method": {"name": "r²SCAN+rVV10 without spin–orbit coupling or phonons, as the bare bands' conductivity masses, averaged over each edge's carriers at 300 K", "program": "The DFT code and BoltzTraP2 26.3.1", "known_error": "We have no test on magnets, whose masses depend strongly on the functional."}, "notes": ["A carrier's mass is the harmonic mean over directions.", "The distance to the next band is the least at one k-point, among the states within 0.1 eV of the edge.", "The moments are held in their order, which a real crystal may have lost at 300 K. Another order, even of nearly the same energy, can halve or double a heavy mass.", "The remaining notes are on the crystal's structure and ground state.", "r²SCAN+rVV10 can choose the wrong magnetic order, or give one to a crystal that really has none."], "values": {"electron_mass_mₑ": 1.6, "electron_masses_by_direction_mₑ": {"at 2° from a": 1.1, "at 2° from the normal to the ab plane": 1.9, "along b": 2.5}, "electron_density_of_states_mass_mₑ": 2.8, "effective_density_of_conduction_states_at_300_K_per_cm3": 1.2e+20, "distance_to_the_next_conduction_band_of_its_spin_eV": 0.45, "hole_mass_mₑ": 2.8, "hole_masses_by_direction_mₑ": {"at 17° from the normal to the bc plane": 2.1, "at 17° from c": 3.1, "along b": 3.6}, "hole_density_of_states_mass_mₑ": 2.5, "effective_density_of_valence_states_at_300_K_per_cm3": 9.8e+19, "distance_to_the_next_valence_band_of_its_spin_eV": "over 3"}, "structure": {"cell": {"a": 8.705, "b": 15.084, "c": 8.733, "beta": 109.4}, "sites": [["Cs", "4i", 0.2415, 0, 0.7398], ["Cs", "8j", 0.2505, 0.1693, 0.2596], ["Br", "2a", 0, 0, 0], ["Br", "4g", 0, 0.3347, 0], ["Cl", "4h", 0, 0.167, 0.5]], "relaxed_in": "r²SCAN+rVV10", "starting_structure": "a calculated one from the Alexandria database"}, "ground_state": {"method": "r²SCAN+rVV10", "program": "dft", "energy_above_hull_meV_per_atom": 55, "magnetic_order": "antiferromagnetic"}, "notes_on_the_results": {"notes": ["Holes: 2.06 mₑ at 17° from the normal to the bc plane, 3.09 at 17° from c and 3.58 along b, with a harmonic mean of 2.76. Their density-of-states mass, with all bands and valleys, is 2.48 mₑ. At the edge's own wavevector, the next band of its spin lies 4.46 eV lower. Among the states within 0.1 eV of the edge, that vertical distance falls to about 4.34 eV.", "The magnetic cell is twice as large as the crystal's primitive cell. That folds the bands, so the next band can be the same one, brought from another wavevector.", "The remaining notes are on the crystal's structure and ground state.", "Each spin is spread over several atoms or lies between them. The spin density's absolute value adds up to 0.94 μB per formula unit, and the moments within atomic spheres, without their signs, to 0.11. The state that counts as parallel spins has a net moment of 1.00 μB per formula unit."]}, "run_times": {"this_property": ["r²SCAN+rVV10 single point with band energies, 5 runs (22 atoms, 40 k-points, spin-polarised): from 35 s (bands at 21 k-points) to 7.7 min (bands at 320 k-points) on 16 vCPUs (Intel Xeon), summing to 25 min.", "BoltzTraP2, band interpolation and Boltzmann transport (22 atoms, 6 bands, 402 irreducible k-points): 5 s on 4 vCPUs (AMD EPYC).", "Together these used 6.7 vCPU-hours."]}}